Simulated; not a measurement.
{"formula": "Ti2GeC", "space_group": "P6_3/mmc", "property": "the elastic constants, and the bulk, shear and Young's moduli", "method": {"name": "small strains, starting from the crystal as relaxed in OFR2", "program": "VASP 6.6.1", "run_in": "OFR2", "as_run": ["VASP strained the relaxed crystal, in OFR2."], "in_general": "The cell is strained slightly along each independent direction, its atoms are relaxed, and the elastic constants are read from the stresses, in the ground state's own method and magnetic order. The moduli are Hill's means for a dense polycrystal at 0 K. They say how a perfect crystal gives at first, and nothing of when it yields or breaks. Our DFT code, VASP or ABINIT gives the forces and stresses, and our own scripts fit the constants to them. Outside our DFT code they also relax the atoms, and they correct VASP's stress for its cutoff."}, "notes": ["VASP strained the relaxed crystal, in OFR2."], "structure": {"cell": {"a": 3.076, "c": 12.837}, "sites": [["Ti", "4f", "1/3", "2/3", 0.59], ["Ge", "2c", "1/3", "2/3", 0.25], ["C", "2a", 0, 0, 0]], "relaxed_in": "OFR2", "starting_structure": "a calculated one from the Materials Project"}, "values": {"bulk_modulus_in_GPa": 168, "shear_modulus_in_GPa": 113, "Young's_modulus_in_GPa": 277}, "notes_on_the_results": {"notes": ["Elastic constants in GPa (atoms relaxed under strains of about 2%, x along a and y in the plane of a and b): C₁₁ = 303, C₁₂ = 84.7, C₁₃ = 106, C₃₃ = 314, C₄₄ = 125.", "A polycrystal, by Hill's mean: bulk modulus 168 GPa, shear modulus 113 GPa, Young's modulus 277 GPa, Poisson's ratio 0.23."]}, "run_times": {"this_calculation": ["The learned potential PET-OMat, finite-difference Hessian to precondition DFT's relaxation, 4 runs (8 atoms): 9 to 11 s each on 4 vCPUs (AMD EPYC), summing to 41 s.", "VASP, OFR2 relaxation in a fixed cell for the elastic constants, 2 runs (8 atoms, 2,904 k-points, 3 steps): 6.9 to 15 min each on 16 vCPUs.", "VASP, OFR2 relaxation in a fixed cell for the elastic constants, 2 runs (8 atoms, 2,904 k-points, 3 steps): 42 to 47 min each on 32 vCPUs (AMD EPYC).", "Together these used 53 vCPU-hours."]}}